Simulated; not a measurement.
{"formula": "Ta5W3", "space_group": "P4/mmm", "property": "Bader charges", "method": {"name": "r²SCAN, with Bader's analysis of the density", "program": "our DFT code", "known_error": "In our tests on over 100 crystals, our DFT code's and VASP's mean charges of an element differed by 0.01 e in the median, and by about 0.3 e at most, in perchlorates, where our DFT code's match a calculation with all the electrons."}, "notes": ["Sites are numbered by element in the order of the structure's list, and are given only where an element's atoms differ by 0.05 e or more.", "A Bader charge is not an oxidation state: in a salt it's usually smaller, and in an alloy it also counts how the atoms share the space.", "Our own script averages the atoms' charges, and gives any maximum of the density on a bond between two like atoms of a non-metal or metalloid to those atoms.", "Electrons between the atoms, as in an electride, count as an atom's unless the density has a maximum there.", "The values leave out spin–orbit coupling."], "values": {"mean_charges_e": {"Ta": 0.46, "W": -0.76}, "charges_of_unlike_sites_e": {"Ta1": 0.71, "Ta2": 0.39, "Ta3": 0.4}, "mean_basin_volumes_Å3": {"Ta": 15.9, "W": 19.2}}, "structure": {"cell": {"a": 3.244, "c": 13.003}, "sites": [["Ta", "1a", 0, 0, 0], ["Ta", "2g", 0, 0, 0.244], ["Ta", "2h", 0.5, 0.5, 0.3788], ["W", "1b", 0, 0, 0.5], ["W", "2h", 0.5, 0.5, 0.1248]], "relaxed_in": "r²SCAN", "starting_structure": "a calculated one from the Open Quantum Materials Database"}, "ground_state": {"method": "r²SCAN", "program": "our DFT code", "energy_above_hull_meV_per_atom": 2, "magnetic_order": "none"}, "run_times": {"this_property": ["Our DFT code, r²SCAN single point with Bader charges (8 atoms, 676 k-points): 36 s on 4 vCPUs (AMD EPYC)."]}}